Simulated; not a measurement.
{"formula": "Ra4GdIr3O12", "space_group": "R-3m", "property": "relaxed structure and formation energy", "method": {"name": "r²SCAN", "program": "Our DFT code, and our DFT code for spin–orbit coupling, in r²SCAN's locally collinear form", "known_error": "On oxides and halides in our tests, it missed measured formation enthalpies by 0.07 eV per atom and volumes by 1% on average."}, "notes": ["DFT took every step of the relaxation. No distortion of lower symmetry was looked for, except any that an order of spins or orbitals brings, so the crystal may be unstable against one.", "The values with spin–orbit coupling rest on a further run, with no atom moved and the spins started along c. All the others leave it out. In our tests on six compounds, our DFT code and VASP differed by 0.01 eV per atom on average in the coupling's effect on the formation energy.", "The hull is built from a list of measured and predicted phases of these elements, in the same method. Most of those were relaxed by a learned potential and then loosely by DFT, which in a few left the potential's cell as it was.", "In our tests the cohesive energies of 22 transition metals missed by 0.4 eV per atom on average, and a compound carries its elements' errors in proportion.", "The states at the Fermi level are averaged over about 0.1 eV.", "A label such as Ra1 counts that element's sites, in the structure's order.", "The formation energy is relative to bcc Ra, ferromagnetic hcp Gd, fcc Ir and O₂ molecules.", "Nearly all the compounds of Ra from which the hull is built are copies of like elements' compounds, so a missing competing phase is likelier than usual.", "Radium has no stable isotope, so this crystal is radioactive.", "Its two gaps alone don't show whether spin–orbit coupling has inverted the bands.", "Without a U, r²SCAN can turn an insulating oxide or halide with moments into a metal.", "The magnetic orders were compared without spin–orbit coupling, which is strong on Ir, and can change which is lowest.", "r²SCAN can give a metal moments that are too large, or that the real one lacks, and can choose the wrong order."], "structure": {"cell": {"a": 5.996, "c": 29.537}, "sites": [["Ra", "6c", 0, 0, 0.1291], ["Ra", "6c", 0, 0, 0.2864], ["Gd", "3a", 0, 0, 0], ["Ir", "3b", 0, 0, 0.5], ["Ir", "6c", 0, 0, 0.4141], ["O", "18h", 0.1537, 0.8463, 0.4576], ["O", "18h", 0.1556, 0.8444, 0.6231]], "relaxed_in": "r²SCAN", "before_relaxation": {"source": "a guess, made by putting other elements into another crystal's structure, with its cell estimated from like compounds, by learned potentials and a fit to DFT's volumes", "space_group": "C2/m", "cell": {"a": 10.4, "b": 5.991, "c": 10.731, "beta": 111.34}, "sites": [["Ra", "4i", 0.1291, 0, 0.3884], ["Ra", "4i", 0.2796, 0, 0.857], ["Gd", "2a", 0, 0, 0], ["Ir", "2d", 0, 0.5, 0.5], ["Ir", "4i", 0.4255, 0, 0.2438], ["O", "4i", 0.2325, 0, 0.1124], ["O", "4i", 0.3742, 0, 0.611], ["O", "8j", 0.023, 0.263, 0.8583], ["O", "8j", 0.1195, 0.2636, 0.6343]]}}, "values": {"formation_energy_eV_per_atom": -2.167, "energy_above_hull_meV_per_atom": 0, "cohesive_energy_eV_per_atom": 5.43, "band_gap_eV": 0.0, "states_at_fermi_level_per_eV_per_atom": 0.35, "unenhanced_sommerfeld_coefficient_mJ_per_K2_per_mol_of_atoms": 0.83, "density_g_per_cm3": 9.91, "volume_Å3_per_atom": 15.33, "magnetic_order": "antiferromagnetic", "kind_of_order_is_decided_in_this_method": null, "net_moment_μB_per_formula_unit": 0.0, "formation_energy_with_spin_orbit_eV_per_atom": -2.181, "band_gap_with_spin_orbit_eV": 0.08, "dimensions_of_bonding": 3, "is_polar": false, "nearest_neighbours_Å": {"Ir–O": 1.95, "Gd–O": 2.25, "Ra–O": 2.95}, "neighbours": {"Ra1 and Ra2": "12 O at 2.95 to 3.13 Å", "Gd": "6 O at 2.25 Å [GdO₆ octahedron]", "Ir1": "6 O at 2.03 Å and 2 Ir at 2.54 Å [IrO₆ octahedron, angles 86 to 94°]", "Ir2": "6 O (3 at 1.95 and 3 at 2.05 Å) and 1 Ir at 2.54 Å [IrO₆ octahedron, angles 85 to 92°]", "O1": "2 Ir at 2.03 and 2.05 Å (77° apart) and 4 Ra (1 at 2.95, 2 at 3.00 and 1 at 3.01 Å)", "O2": "1 Ir at 1.95 Å, 1 Gd at 2.25 Å and 4 Ra (2 at 3.00, 1 at 3.12 and 1 at 3.13 Å)"}, "shortest_distances_of_other_pairs_Å": {"Ra–Ir": 3.6, "Ra–Gd": 3.73}, "lowest_mixture_of_other_formulas": [{"formula": "RaIrO3", "space_group": "P6_3/mmc", "share_of_atoms": 0.5, "formation_energy_eV_per_atom": -1.775, "structure_is_by_analogy": true}, {"formula": "Ra2GdIrO6", "space_group": "Fm-3m", "share_of_atoms": 0.5, "formation_energy_eV_per_atom": -2.516, "structure_is_by_analogy": true}], "energy_above_that_mixture_meV_per_atom": -21}, "notes_on_the_results": {"notes": ["The crystal's relaxation began in space group C2/m with 20 atoms in the primitive cell, and ended within 0.03 Å of the higher symmetry of space group R-3m.", "Through its 12 O, Ra1 shares faces with 7 Ra, 1 Gd and 6 Ir, and corners with 9 Ra and 3 Ir. Through its 12 O, Ra2 shares faces with 7 Ra, 3 Gd and 4 Ir, and corners with 9 Ra and 3 Ir. Through its 6 O, Gd shares faces with 8 Ra, and corners with 6 Ir. Through its 6 O, Ir1 shares faces with 6 Ra and 2 Ir, and corners with 6 Ra. Through its 6 O, Ir2 shares faces with 7 Ra and 1 Ir, and corners with 3 Ra and 3 Gd.", "No other structure of this formula was found to lie lower.", "Any gap is under 0.05 eV. Its Fermi level lies about 0.3 eV below a gap of about 0.4 eV, with 4 holes between them for every 40 atoms.", "The run with the coupling has a gap of 0.08 eV, and the ground state has none without it, where one under 0.05 eV counts as none.", "With spin–orbit coupling, Ir's spin density can point many ways within each atom, and r²SCAN has no unique form for that. The run with it takes the locally collinear form, which follows the spin's direction at each point. The gap and Ir's spin can depend strongly on that choice, and on the code. The projected form, which is our DFT code's default and takes only the spin along one axis, tends to give narrower gaps, and the multicollinear form wider ones. None is known to be the most accurate. We haven't tested this form's energies or densities of states against another code."]}, "run_times": {"relaxation_and_ground_state": ["Our DFT code, r²SCAN single point (20 atoms, 32 k-points, spin-polarised): 4.7 min on 4 vCPUs (Intel Xeon).", "Our DFT code, r²SCAN single point, 14 runs (spin-polarised, light settings): from 64 s (20 atoms, 98 k-points) to 8.4 min (40 atoms, 54 k-points) on 16 vCPUs, summing to 50 min.", "Our DFT code, r²SCAN relaxation, 8 runs (spin-polarised): from 4.2 min (20 atoms, 288 k-points, 2 steps) to 31 min (40 atoms, 192 k-points, 2 steps) on 16 vCPUs (Intel Xeon), summing to 99 min.", "Our DFT code, r²SCAN relaxation, 2 runs (40 atoms, spin-polarised): 1.9 h (192 k-points, 6 steps) and 2.8 h (100 k-points, 15 steps) on 32 vCPUs (Intel Xeon).", "Our DFT code, r²SCAN relaxation, with its SCF unconverged, 3 runs (40 atoms, spin-polarised): from 26 min (100 k-points) to 37 min (192 k-points) on 16 vCPUs, summing to 89 min.", "Our DFT code, r²SCAN relaxation, out of memory (40 atoms, 192 k-points, spin-polarised): 6 s on 32 vCPUs (Intel Xeon).", "Our DFT code, r²SCAN single point with band energies, 2 runs (40 atoms, 192 k-points, bands at 136 k-points, spin-polarised): 31 to 37 min each on 16 vCPUs (Intel Xeon).", "Our DFT code, r²SCAN single point (40 atoms, 50 k-points, with the density of states on a finer mesh, spin-polarised): 12 min on 16 vCPUs (Intel Xeon).", "Our DFT code, r²SCAN+SOC single point (40 atoms, 50 k-points, with the density of states on a finer mesh): 26 min on 16 vCPUs (Intel Xeon).", "Our DFT code, r²SCAN+SOC single point with band energies (40 atoms, 50 k-points, bands at 14 k-points, with a search for the band edges over many further k-points): 10 min on 16 vCPUs (Intel Xeon).", "Together these used 246 vCPU-hours."]}}